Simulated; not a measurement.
{"property": "core-level binding energies and their shifts (XPS)", "molecule": "Si(nPr)Cl3", "molecule_name": "trichloro(propyl)silane", "structure_from": "One conformer of a single free molecule, which r²SCAN+rVV10 in our DFT code relaxed from the learned potential OrbMol's. Some such vapours are largely dimers, and some of these compounds may never have been made.", "definition": "A binding energy is the energy that takes one electron out of that atom's core shell, with the other electrons relaxed and the nuclei held, as in the main line of an X-ray photoelectron spectrum (XPS). It counts from the vacuum level. A shift is this line less the other, so that a positive one is a higher binding energy. Its initial-state part is the change in the depth of the shell's Kohn–Sham level without a hole, and its final-state part is the rest, which is negative where the hole is better screened. Satellites, multiplets and vibrations are left out.", "method": "Plane-wave PAW DFT in VASP 6.6.1, in r²SCAN, HSE06, RPBE and PBEsol, all on that one structure, with a cutoff of 450 eV, real-space projectors, Gaussian smearing of 0.05 eV and a cube 17 Å wide, with the Coulomb kernel cut off. The PAW files are Si_GW, C, H and Cl_GW. Each energy is the difference of two self-consistent total energies, with and without the hole (ΔSCF). The hole is spherical and has no spin, and the rest of the core is frozen. The runs have no spin. The electron leaves the molecule. With a hole the bands' fillings are held, with few or no empty bands, so VASP's warnings of too few bands and of their order are expected. The energy is minimised until a step gains under 3 meV, or for at most 40 steps (twice, if those still gain over 30), in PBEsol from the ground state's orbitals, and then in each other functional from the last one's. That aims at the state which grows out of the ground state, though where the hole pulls an empty level down, electrons can drift into it. Charges are Bader's, from critic2, and count the hole's own. They're only a rough guide to a shift, since a hole makes its atom's basin swell, and the border between two atoms of one element moves easily.", "scale": "The calculation gives only differences, so each functional is made to match one measured line of each element, which no shift depends on: Si 2p3/2 at 107.1 eV in SiH4 gas (our estimate from the 107.3 eV that Ozaki et al., 2016 give for Si 2p, which we take for the doublet's centre); C 1s at 290.84 eV in CH4 gas (as given by Wang and Chong, 2025); Cl 2p3/2 at 207.39 eV in HCl gas (as given by Beach, 1985).", "known_errors": "Our lab check was on free molecules. r²SCAN missed 90 measured shifts between two gases or two atoms of one by 0.14 eV on average, or 7% of their mean size (HSE06 by 0.16 eV, RPBE by 0.21 eV and PBEsol by 0.17 eV), and by 0.8 at most, and had the right sign in 86 of the 86 of 0.2 eV or more. That met our own marks. On the molecules by which we chose the PAW files, r²SCAN's shifts differed on average from those of all-electron PySCF, whose whole core relaxes, by 0.18 eV for Si (7%; 6 molecules; 0.11 eV in the final-state part alone), 0.05 eV for C (1%; 10 molecules; 0.03 eV in the final-state part alone) and 0.09 eV for Cl (3%; 7 molecules; 0.03 eV in the final-state part alone). A line also depends on its structure: bonds 0.02 Å shorter moved one molecule's Hf 4f by 0.22 eV.", "lines": [{"line": "Si 2p3/2", "atom": "Si1", "which_is": "Si bonded to C and 3 Cl", "atoms_like_it_with_itself": 1, "bond_lengths_ang": {"C": [1.85], "Cl": [2.04, 2.04, 2.04]}, "binding_energy_eV": {"r²SCAN": 108.9, "HSE06": 108.98, "RPBE": 108.68, "PBEsol": 108.76}, "shifts": [{"from": "free SiH4's Si bonded to 4 H", "eV": {"r²SCAN": 1.8, "HSE06": 1.88, "RPBE": 1.58, "PBEsol": 1.66}, "initial-state_part_in_r²SCAN_eV": 2.55, "final-state_part_in_r²SCAN_eV": -0.75}], "in_r²SCAN": {"bader_charge_without_and_with_the_hole_e": [2.85, 2.11]}}, {"line": "C 1s", "atom": "C2", "which_is": "C bonded to 3 H and C", "atoms_like_it_with_itself": 1, "bond_lengths_ang": {"H": [1.09, 1.09, 1.09], "C": [1.52]}, "binding_energy_eV": {"r²SCAN": 290.78, "HSE06": 290.8, "RPBE": 290.74, "PBEsol": 290.81}, "shifts": [{"from": "free CH4's C bonded to 4 H", "eV": {"r²SCAN": -0.06, "HSE06": -0.04, "RPBE": -0.11, "PBEsol": -0.03}, "initial-state_part_in_r²SCAN_eV": 0.57, "final-state_part_in_r²SCAN_eV": -0.63}], "in_r²SCAN": {"bader_charge_without_and_with_the_hole_e": [0.08, -1.1]}}, {"line": "C 1s", "atom": "C3", "which_is": "C bonded to 2 H and 2 C", "atoms_like_it_with_itself": 1, "bond_lengths_ang": {"H": [1.09, 1.09], "C": [1.52, 1.53]}, "binding_energy_eV": {"r²SCAN": 291.01, "HSE06": 291.04, "RPBE": 290.94, "PBEsol": 291.06}, "shifts": [{"from": "free CH4's C bonded to 4 H", "eV": {"r²SCAN": 0.17, "HSE06": 0.2, "RPBE": 0.1, "PBEsol": 0.22}, "initial-state_part_in_r²SCAN_eV": 1.07, "final-state_part_in_r²SCAN_eV": -0.9}], "in_r²SCAN": {"bader_charge_without_and_with_the_hole_e": [0.07, -1.06]}}, {"line": "C 1s", "atom": "C4", "which_is": "C bonded to 2 H, C and Si", "atoms_like_it_with_itself": 1, "bond_lengths_ang": {"H": [1.1, 1.1], "C": [1.53], "Si": [1.85]}, "binding_energy_eV": {"r²SCAN": 290.61, "HSE06": 290.67, "RPBE": 290.56, "PBEsol": 290.7}, "shifts": [{"from": "free CH4's C bonded to 4 H", "eV": {"r²SCAN": -0.23, "HSE06": -0.17, "RPBE": -0.28, "PBEsol": -0.14}, "initial-state_part_in_r²SCAN_eV": 0.98, "final-state_part_in_r²SCAN_eV": -1.21}], "in_r²SCAN": {"bader_charge_without_and_with_the_hole_e": [-0.69, -1.41]}}, {"line": "Cl 2p3/2", "atom": "Cl5", "which_is": "Cl bonded to Si", "atoms_like_it_with_itself": 3, "bond_lengths_ang": {"Si": [2.04]}, "binding_energy_eV": {"r²SCAN": 206.15, "HSE06": 206.15, "RPBE": 206.04, "PBEsol": 206.13}, "shifts": [{"from": "free HCl's Cl bonded to H", "eV": {"r²SCAN": -1.24, "HSE06": -1.24, "RPBE": -1.35, "PBEsol": -1.26}, "initial-state_part_in_r²SCAN_eV": -0.05, "final-state_part_in_r²SCAN_eV": -1.19}], "in_r²SCAN": {"bader_charge_without_and_with_the_hole_e": [-0.75, 0.04]}}], "agreement_of_the_functionals": {"shifts_whose_sign_they_agree_on": 4, "shifts_whose_sign_they_disagree_on": 0, "other_shifts_within_0.1_eV_of_zero_in_one_or_more": 1, "their_mean_span": "0.15 eV, or 21% of the shifts' mean size"}, "structure": {"about": "In Å. The atoms with lines are numbered.", "atoms": ["Si1 0.00 0.00 0.00", "C2 -0.09 -1.96 3.74", "C3 0.23 -1.71 2.27", "C4 -0.35 -0.38 1.77", "Cl5 -0.76 -1.45 -1.22", "H -1.17 -1.99 3.90", "H 0.31 -1.17 4.37", "H 0.33 -2.91 4.08", "H 1.31 -1.71 2.12", "H -0.16 -2.53 1.66", "H 0.03 0.45 2.37", "H -1.44 -0.37 1.89", "Cl -0.83 1.79 -0.53", "Cl 2.01 0.11 -0.32"]}, "run_times": ["the ground state of a molecule in VASP, in PBEsol and then RPBE and then r²SCAN and then HSE06 (14 atoms): 266 s on 16 vCPUs (AMD EPYC).", "a core hole of a molecule in VASP, in PBEsol and then RPBE and then r²SCAN and then HSE06, 5 runs (14 atoms): 153 to 239 s each on 16 vCPUs (AMD EPYC, Intel Xeon)."]}